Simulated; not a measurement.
{"formula": "LaFeO2(O2)", "space_group": "P-1", "property": "magnetic ordering temperature, exchange couplings and magnons", "method": {"name": "r²SCAN+U (U = 2.5 eV on Fe) fit to collinear orders' energies, with a classical Monte Carlo", "program": "The DFT code and UppASD 6.0.2", "known_error": "On oxides and fluorides with a U it was mostly too low, and came within a quarter of the measured ordering temperature for 7 of 9 in our first test but only 1 of 11 in a second, where it gave 0.1 to 2 times the measured one, and it was far too high for a ferromagnetic iodide."}, "notes": ["The couplings are from the energies of collinear orders, with the relaxed crystal held. 34 runs were made, in cells of up to 24 atoms. The k-meshes have 30 to 72 points.", "The magnons are from linear spin-wave theory without anisotropy.", "The Curie–Weiss temperature is much rougher than an ordering temperature, and can have the wrong sign where couplings compete.", "A coupling's neighbours are the number of such pairs that an atom of its first site has, on average.", "With the same couplings, quantum spins S would have mean-field and Curie–Weiss temperatures (S + 1)/S times as large as these classical ones.", "With a U the couplings and magnons may still be too strong. Classical spins order too low, which can hide that in the temperature.", "The remaining notes are on the crystal's structure and ground state.", "In our tests on oxides, the gap in r²SCAN with a U missed measured ones by 0.5 eV on average, and was about as often too wide as too narrow.", "r²SCAN+U can choose the wrong magnetic order, or give one to a crystal that really has none."], "caution": "Some of these results are doubtful; see the notes after them.", "structure": {"cell": {"a": 3.875, "b": 4.012, "c": 5.809, "alpha": 73.46, "beta": 76.09, "gamma": 65.32}, "sites": [["La", "1a", 0, 0, 0], ["Fe", "1h", 0.5, 0.5, 0.5], ["O", "2i", 0.0115, 0.1627, 0.5276], ["O", "2i", 0.3793, 0.3915, 0.8301]], "relaxed_in": "r²SCAN+U (U = 2.5 eV on Fe)", "starting_structure": "a calculated one from the Alexandria database"}, "values": {"neel_temperature_K": 15, "mean_field_temperature_K": 26, "curie_weiss_temperature_K": 20, "model_keeps_the_order": true, "magnon_bandwidth_meV": 10, "fastest_magnon_speed_km_per_s": 0.71, "slowest_magnon_speed_km_per_s": 0.34, "mean_spins_with_what_they_induce_μB": {"Fe": 3.0}, "chief_couplings": [{"pair": "Fe–Fe", "distance_Å": 3.88, "neighbours": 2, "spins": "parallel", "J_meV": 1.64}, {"pair": "Fe–Fe", "distance_Å": 4.01, "neighbours": 2, "spins": "parallel", "J_meV": 2.3}, {"pair": "Fe–Fe", "distance_Å": 4.26, "neighbours": 2, "spins": "parallel", "J_meV": -0.31}, {"pair": "Fe–Fe", "distance_Å": 5.81, "neighbours": 2, "spins": "opposed", "J_meV": -0.18}, {"pair": "Fe–Fe", "distance_Å": 6.16, "neighbours": 2, "spins": "opposed", "J_meV": 0.14}, {"pair": "Fe–Fe", "distance_Å": 6.64, "neighbours": 2, "spins": "parallel", "J_meV": -0.53}, {"pair": "Fe–Fe", "distance_Å": 7.03, "neighbours": 2, "spins": "opposed", "J_meV": -0.19}, {"pair": "Fe–Fe", "distance_Å": 7.31, "neighbours": 2, "spins": "parallel", "J_meV": -0.3}, {"pair": "Fe–Fe", "distance_Å": 7.37, "neighbours": 2, "spins": "opposed", "J_meV": -0.16}, {"pair": "Fe–Fe", "distance_Å": 7.75, "neighbours": 2, "spins": "parallel", "J_meV": 0.2}]}, "ground_state": {"method": "r²SCAN+U", "program": "dft", "energy_above_hull_meV_per_atom": 234, "magnetic_order": "antiferromagnetic"}, "notes_on_the_results": {"notes": ["They are fitted to E = −Σ J e·e over pairs of unit vectors, so a positive J favours parallel spins. There are 14 couplings, out to 7.8 Å, which take in those of longer bonds. Of the couplings, 4 are too small to tell from none, and taken as none. The fit misses the energies by 0.18 meV per spin, where those energies span 8.3 meV per spin. With only 7 of the couplings it misses by 0.35, so the others may be standing in for something else, and the results are rough.", "All of one atom's couplings add up to: Fe +6.81 meV. In such a sum each counts as positive where it favours this order. In the model, parallel spins lie 0.78 meV per spin above this order, with the structure held.", "In the model this order is stable against every small turn, so no spiral, canting or other order lies lower.", "The remaining notes are on the crystal's structure and ground state.", "Started from a learned potential's guess instead, DFT relaxes the crystal into another form, with space group C2/m and 12.84 Å³ per atom, which is 32 meV per atom lower, and which the energy above the hull doesn't count."]}, "run_times": {"this_property": ["r²SCAN+U single point, 14 runs (12 atoms, spin-polarised): from 14 s (60 k-points) to 22 s (72 k-points) on 4 vCPUs (AMD EPYC), summing to 4.2 min.", "r²SCAN+U single point, 20 runs (24 atoms, spin-polarised): from 10 s (30 k-points) to 17 s (36 k-points) on 16 vCPUs (AMD EPYC), summing to 4.0 min.", "UppASD, classical Heisenberg Monte Carlo temperature scan with the model's ground state and spin waves (2 spins and 20 couplings per cell, supercells of some thousands of spins): 19 s on 16 vCPUs (AMD EPYC).", "Together these used 86 vCPU-minutes."]}}